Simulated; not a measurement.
{"formula": "HgCd2Te2Se", "space_group": "Cmc2_1", "property": "point defect", "of": {"defect": "Cd vacancy"}, "method": {"name": "HSE06 supercell at one k-point, with the atoms held where r²SCAN+rVV10 left them after a search in PBEsol, and corrected for its size", "program": "VASP 6.6.1, with our DFT code for the band gap and the permittivities, and pydefect 0.10.1 for the correction"}, "notes": ["Charges from +4 to −2 were calculated, in a supercell of 48 atoms whose images lie 10.8 Å apart. There, at one mean-value k-point, away from Γ, VASP relaxed 36 defect structures with PBEsol, and then, with r²SCAN+rVV10, the best at each charge that the defect held. A relaxation stops, often at its first step in the second functional, once it is predicted to gain under 4 meV more in the first or 8 meV in the second, and that gain is counted. One that runs out of steps may have up to 50 meV left. The size correction (after Kumagai and Oba) uses a static permittivity of 12.6 to 13.7 by axis.", "Only the nearest neighbours are listed, so longer bonds may be left out.", "The remaining notes are on the crystal's structure and ground state.", "Without spin–orbit coupling, a narrow gap in r²SCAN+rVV10 of a compound of Sb, Te, Hg or Tl can be too wide as well as too narrow.", "With spin–orbit coupling a gap in r²SCAN+rVV10 is usually too narrow, so it needn't be nearer the real one than the gap without."], "caution": "Some of these results are doubtful; see the notes after them.", "values": {"host_band_gap_eV": 1.01, "stable_charges": [2, 0, -2], "further_charges_may_be_stable": true, "transition_levels": [{"charges": "+2/0", "above_valence_band_eV": 0.23, "below_conduction_band_eV": 0.78}, {"charges": "0/-2", "above_valence_band_eV": 0.6, "below_conduction_band_eV": 0.41}]}, "structure": {"cell": {"a": 13.528, "b": 7.801, "c": 7.404}, "sites": [["Hg", "4a", 0, 0.1631, 0], ["Cd", "8b", 0.158, 0.3232, 0.4751], ["Te", "8b", 0.1656, 0.3336, 0.8561], ["Se", "4a", 0, 0.1575, 0.361]], "relaxed_in": "r²SCAN+rVV10", "starting_structure": "a calculated one from the Alexandria database"}, "ground_state": {"method": "r²SCAN+rVV10", "program": "our DFT code", "energy_above_hull_meV_per_atom": 35, "magnetic_order": "none"}, "notes_on_the_results": {"notes": ["VASP then ran HSE06 on six of the defect's structures and on the perfect cell, with the atoms held. Those are the states that were stable in r²SCAN or might become so, and the hybrid hasn't tested any other charge. The valence-band top is the perfect cell's highest level, moved by r²SCAN's step from its k-point to the true top, and the gap of 1.0 eV is HSE06's by our DFT code. These values leave out spin–orbit coupling, which narrows the ground state's gap by 0.19 eV.", "As the Fermi level rises through the gap, the defect's charge goes from +2 to 0, then −2. (+2/0) lies 0.23 eV above the valence-band top and 0.78 eV below the conduction-band bottom. It takes more than one electron at once, and there the charge +1 lies at most 0.23 eV higher (which is what a free hole adds to the charge of 0), so the size of any negative U isn't known. (0/−2) lies 0.60 eV above the valence-band top and 0.41 eV below the conduction-band bottom. It takes more than one electron at once (negative U), and there the charge −1 lies 0.20 eV higher.", "Counting from the valence-band top, the study from r²SCAN+rVV10's energies, in the same gap, has (+2/0) at 0.10 eV; (0/−2) at 0.46 eV.", "At a charge of −2, its nearest Se (at first 2.64 Å away) moves about 0.3 Å inwards, and its 3 nearest Te (at first 2.82 Å away) move about 0.3 Å inwards. At a charge of 0, its nearest Se (at first 2.64 Å away) moves about 0.25 Å inwards, and its 3 nearest Te (at first 2.82 Å away) move by 0.3 to 0.7 Å inwards, and two Te have formed a bond of 2.82 Å. At a charge of +2, one Te atom nearby moves 2.0 Å towards the site, and then has 2 Te at 2.78 Å and 1 Hg at 3.21 Å.", "At a charge of 0 or above, the vacancy's holes can bond the anions around it in many ways. So further starting structures brought those anions together, or moved one towards the empty site. The most promising new structures, if any, were also relaxed in r²SCAN+rVV10, and count where it finds them clearly lower. A still lower one isn't ruled out. That near the valence-band top, and at so high a charge, (+2/0) may not lie in the gap at all, given the error of the correction for the cell's size."], "on_the_method": {"known_error": "This sort of defect wasn't checked systematically, but donors' levels deeper than 0.1 eV were 0.3 eV from measured ones on average, and anion vacancies' 0.5 eV."}}, "run_times": {"this_property": ["Our DFT code, r²SCAN single point, 2 runs (12 atoms): 14 s (3×3×3 k-mesh) and 35 s (5×5×5 k-mesh) on 4 vCPUs (AMD EPYC).", "Our DFT code, r²SCAN single point with band energies (12 atoms, 72 k-points, bands at 76 k-points): 23 s on 16 vCPUs (AMD EPYC).", "Our DFT code, r²SCAN single point with band energies (12 atoms, 72 k-points, bands at 4 k-points): 23 s on 4 vCPUs (AMD EPYC).", "Our DFT code, HSE06 single point (12 atoms, 36 k-points): 2.3 min on 16 vCPUs (AMD EPYC).", "Our DFT code, r²SCAN single point with band energies (12 atoms, 60 k-points, bands at 4 k-points): 24 s on 4 vCPUs (AMD EPYC).", "Our DFT code, r²SCAN DFPT Γ-point phonons, permittivity and Born charges with their ground state (12 atoms, 5×5×5 k-mesh, further k-points of its own for the field's response): 3.7 min on 16 vCPUs (AMD EPYC).", "pydefect, finite-size charge corrections, 35 runs: 2 to 3 s each on 4 vCPUs (AMD EPYC), summing to 81 s.", "Its runs, timed or not, include those on the perfect crystal, and the semilocal search for the defect's structures."]}}